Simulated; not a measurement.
{"formula": "Zr3TeBr7", "space_group": "P3m1", "property": "Bader charges", "method": {"name": "r²SCAN+rVV10, with Bader's analysis of the density", "program": "our DFT code", "known_error": "In our tests on over 100 crystals, our DFT code's and VASP's mean charges of an element differed by 0.01 e in the median, and by about 0.3 e at most, in perchlorates, where our DFT code's match a calculation with all the electrons."}, "notes": ["A Bader charge is not an oxidation state: in a salt it's usually smaller, and in an alloy it also counts how the atoms share the space.", "Our own script averages the atoms' charges, and gives any maximum of the density on a bond between two like atoms of a non-metal or metalloid to those atoms.", "The values leave out spin–orbit coupling.", "The remaining notes are on the crystal's structure and ground state.", "Without a U, the gap in r²SCAN+rVV10 of a compound with moments on an open d shell can be several times too narrow.", "r²SCAN+rVV10 can choose the wrong magnetic order, or give one to a crystal that really has none."], "caution": "The crystal's structure or ground state is in some doubt; see the notes after the results.", "values": {"mean_charges_e": {"Zr": 1.8, "Te": -0.88, "Br": -0.65}, "mean_basin_volumes_Å3": {"Zr": 14.9, "Te": 39.9, "Br": 35.3}}, "structure": {"cell": {"a": 7.579, "c": 6.681}, "sites": [["Zr", "3d", 0.1488, 0.8512, 0], ["Te", "1a", 0, 0, 0.304], ["Br", "1b", "1/3", "2/3", 0.7669], ["Br", "3d", 0.4987, 0.5013, 0.2181], ["Br", "3d", 0.8313, 0.1687, 0.7501]], "relaxed_in": "r²SCAN+rVV10", "starting_structure": "a calculated one from the Alexandria database"}, "ground_state": {"method": "r²SCAN+rVV10", "program": "our DFT code", "energy_above_hull_meV_per_atom": 3, "magnetic_order": "antiferromagnetic", "kind_of_order_is_decided_in_this_method": false}, "notes_on_the_results": {"notes": ["The remaining notes are on the crystal's structure and ground state.", "The magnetic order is undecided, since the lowest states are too close to rank with confidence.", "The gap depends on the order: in r²SCAN+rVV10 and on the same k-points, another state, with a net moment of 3.0 μB per formula unit, has a gap that is 0.06 eV narrower.", "In its magnetic order, a distortion shifts atoms by up to 0.01 Å, which is averaged out in the structure that is given."]}, "run_times": {"this_property": ["Our DFT code, r²SCAN+rVV10 single point with Bader charges (22 atoms, 72 k-points, spin-polarised): 91 s on 16 vCPUs (Intel Xeon)."]}}